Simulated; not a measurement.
{"formula": "C15H18ClNO2", "space_group": "P-1", "property": "effective masses", "method": {"name": "r²SCAN+rVV10 without spin–orbit coupling or phonons, as the bare bands' conductivity masses, averaged over each edge's carriers at 300 K", "program": "The DFT code and BoltzTraP2 26.3.1"}, "notes": ["A carrier's mass is the harmonic mean over directions.", "The distance to the next band is the least at one k-point, among the states within 0.1 eV of the edge.", "A density-of-states mass gives the effective density of states at 300 K, and can lie under the conductivity mass where a band isn't parabolic.", "Values are capped at 50 mₑ. A heavier mass is only rough, and the interpolation's noise can make it far too light.", "Coordinates of k are in the reciprocal axes of the conventional cell.", "The remaining notes are on the crystal's structure and ground state.", "In a crystal of molecules, the gap in r²SCAN+rVV10 was typically 35 to 45% narrower than by G₀W₀ in our tests."], "values": {"electron_mass_mₑ": 5.7, "electron_masses_by_direction_mₑ": {"at 2° from a": 2.2, "at 3° from b": 15, "normal to the ab plane": "over 50"}, "electron_density_of_states_mass_mₑ": 7.4, "effective_density_of_conduction_states_at_300_K_per_cm3": 5e+20, "conduction_bottom_at": "zone-boundary point k = (0.5, 0, 0.5)", "distance_to_the_next_conduction_band_eV": 0.0, "hole_mass_mₑ": 18, "hole_masses_by_direction_mₑ": {"normal to the bc plane": 7.0, "along c": "over 50", "normal to the ac plane": "over 50"}, "hole_density_of_states_mass_mₑ": 13, "effective_density_of_valence_states_at_300_K_per_cm3": 1.2e+21, "valence_top_at": "zone-boundary point k = (0.5, 0, 0.5)", "distance_to_the_next_valence_band_eV": 0.0}, "structure": {"cell": {"a": 5.296, "b": 8.656, "c": 14.479, "alpha": 80.94, "beta": 87.24, "gamma": 89.1}, "sites": [["C", "2i", 0.049, 0.4358, 0.1708], ["C", "2i", 0.0386, 0.0601, 0.6152], ["C", "2i", 0.0491, 0.0098, 0.7199], ["C", "2i", 0.074, 0.5592, 0.6676], ["C", "2i", 0.1188, 0.5176, 0.7619], ["C", "2i", 0.1362, 0.8801, 0.1381], ["C", "2i", 0.1366, 0.3519, 0.3612], ["C", "2i", 0.1828, 0.929, 0.2322], ["C", "2i", 0.2287, 0.8732, 0.3991], ["C", "2i", 0.2629, 0.3468, 0.1986], ["C", "2i", 0.293, 0.807, 0.3083], ["C", "2i", 0.3042, 0.3056, 0.2942], ["C", "2i", 0.3299, 0.7695, -0.0001], ["C", "2i", 0.3701, 0.8062, 0.0972], ["C", "2i", 0.4416, 0.3067, 0.0412], ["H", "2i", -0.0208, 0.7973, 0.1454], ["H", "2i", 0.0124, 0.4691, 0.0977], ["H", "2i", 0.0944, 0.9646, 0.5773], ["H", "2i", 0.077, 0.9833, 0.0898], ["H", "2i", 0.1795, 0.153, 0.5965], ["H", "2i", 0.1716, 0.3221, 0.435], ["H", "2i", 0.2417, 0.785, 0.4614], ["H", "2i", 0.1703, 0.6896, 0.002], ["H", "2i", 0.201, 0.694, 0.3106], ["H", "2i", 0.2834, 0.4482, 0.784], ["H", "2i", 0.3145, 0.0279, 0.2205], ["H", "2i", 0.2784, 0.875, 0.9522], ["H", "2i", 0.3593, 0.9677, 0.4049], ["H", "2i", 0.4189, 0.6979, 0.1428], ["H", "2i", 0.4114, 0.7675, 0.8328], ["H", "2i", 0.4711, 0.2374, 0.3155], ["H", "2i", 0.4954, 0.789, 0.2964], ["H", "2i", 0.5324, 0.884, 0.0954], ["O", "2i", 0.2214, 0.9354, 0.7588], ["O", "2i", 0.2754, 0.3733, 0.9935], ["N", "2i", 0.4413, 0.2936, 0.1366], ["Cl", "2i", 0.2783, 0.4938, 0.5837]], "relaxed_in": "r²SCAN+rVV10", "starting_structure": "a measured one from the Crystallography Open Database"}, "ground_state": {"method": "r²SCAN+rVV10", "program": "dft", "energy_above_hull_meV_per_atom": 168, "magnetic_order": "none"}, "notes_on_the_results": {"notes": ["Electrons, whose edge lies at the zone-boundary point k = (0.5, 0, 0.5): 2.25 mₑ at 2° from a, 15.4 at 3° from b and 60 normal to the ab plane, with a harmonic mean of 5.71. Their density-of-states mass, with all bands and valleys, is 7.39 mₑ. At the edge's own wavevector, the next band lies 0.01 eV higher. Among the states within 0.1 eV of the edge, that vertical distance falls to zero.", "Holes, whose edge lies at the zone-boundary point k = (0.5, 0, 0.5): 6.97 mₑ normal to the bc plane, 57 along c and 350 normal to the ac plane, with a harmonic mean of 18.3. Their density-of-states mass, with all bands and valleys, is 13.1 mₑ. At the edge's own wavevector, the next band lies 0.02 eV lower. Among the states within 0.1 eV of the edge, that vertical distance falls to zero.", "The remaining notes are on the crystal's structure and ground state.", "Its volume ends 8% smaller than in the measured structure from which it began. The calculation leaves out thermal and zero-point expansion."], "on_the_method": {"known_error": "We have no test on crystals of molecules or on bands as narrow as its electrons' and holes', whose masses depend strongly on the functional, and whose real carriers often hop as small polarons."}}, "run_times": {"this_property": ["r²SCAN+rVV10 single point with band energies, 5 runs (74 atoms, 20 k-points): from 8 s (bands at 2 k-points) to 61 s (bands at 160 k-points) on 16 vCPUs, summing to 3.0 min.", "BoltzTraP2, band interpolation and Boltzmann transport (74 atoms, 7 bands, 186 irreducible k-points): 2 s on 4 vCPUs (Intel Xeon).", "Together these used 49 vCPU-minutes."]}}